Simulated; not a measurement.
{"material": "amorphous Si₅₈Al₄₂ oxynitride with 49% N", "family": "silicate glasses and oxynitrides", "design": {"base": "Si", "second": "Al", "second_percent": 42, "third": null, "third_percent": 0, "fourth": null, "fourth_percent": 0, "nitrogen": 49}, "nominal_atomic_percent": {"Al": 17.23, "N": 28.9, "O": 30.08, "Si": 23.79}, "method": "The learned potential PET-MAD-S 1.6 cooled 6 melts of about 99 atoms (starting temperature 3500 to 4100 K) at 77 to 91 K/ps, with its pressure corrected to DFT's, to 45% of their starting temperature, and then to 300 K in a few ps. r²SCAN+rVV10 then relaxed each glass's atoms and volume at 0 K. Springs kept the hot anions from pairing. So fast a quench leaves more disorder than a real glass has, and the composition may really crystallise or unmix. VASP then calculated the cells in r²SCAN+rVV10 at one k-point, without spin. A cell counts as relaxed if no force is over 0.15 eV/Å. A learned potential proposes how the ions follow a strain or a field, and directions in which it slides are pinned. That can leave one cell's modulus a fifth too high. The moduli are Voigt's averages, an upper bound. Neighbours are counted within 1.32 times the cation's usual distance to its three nearest anions, and their means are over the cations. The mean bond length averages each kind of bond's median. The formation energy is from the elements' crystals and molecules, whose runs had their own cutoff and k-meshes, with no correction. The electrons' responses are plain r²SCAN's. The spectrum is of independent electrons on a finer mesh, with the empty bands raised by HSE06's shift. Tauc's line is fitted where α is 30,000 to 200,000 per cm, and no gap is given where it ends well below the cells' lowest transitions. The index is at 633 nm, from ε∞ in a finite field, with that spectrum's dispersion.", "check_against_measurements": {"summary": "Against measurements on dense films and bulk glasses of oxides and oxynitrides, this method's mean error, and its root-mean-square error in a change, were: density 1% low and 5% (45 cases); Young's modulus 18% low and 21% (29 cases); index 1% high and 3% (34 cases); dielectric constant κ 3% low and 37% (76 cases); Tauc gap 13% low and 23% (31 cases, and 1 with no value). Over amorphous materials of all sorts, they were 1% high and 2% for 50 bond lengths, and 1% high and 13% for 53 coordination numbers. No formation energy or thermal conductivity was compared.", "properties": {"density": {"bar": "met", "least_change_taken_as_resolved": "12%"}, "Young's modulus": {"bar": "missed, with an error in a change of 21% (23% among films), against a bar of 11% and 64% for predicting no change", "least_change_taken_as_resolved": "26%"}, "refractive index": {"bar": "missed, with an error in a change of 4.1% among films, against a bar of 3.5% and 19% for predicting no change", "least_change_taken_as_resolved": "7%"}, "dielectric constant κ": {"bar": "missed, with an error in a change of 37% (45% among films), against a bar of 15% and 90% for predicting no change", "least_change_taken_as_resolved": "45%"}, "Tauc gap": {"bar": "missed, with an error in a change of 23%, against a bar of 9% and 39% for predicting no change", "least_change_taken_as_resolved": "26%"}, "mean bond length": {"bar": "missed, with an error in a change of 2.7% among films, against a bar of 2% and 22% for predicting no change", "least_change_taken_as_resolved": "4%"}, "mean coordination number": {"bar": "missed, with an error in a change of 13% (15% among films), against a bar of 10% and 69% for predicting no change", "least_change_taken_as_resolved": "17%"}}}, "density_g_per_cm3": {"mean": 2.928, "standard_error": 0.059, "cells": 6}, "youngs_modulus_gpa": {"mean": 169.9, "standard_error": 9.664, "cells": 5}, "refractive_index": {"mean": 1.811, "standard_error": 0.018, "cells": 4}, "static_dielectric_constant": {"mean": 8.011, "standard_error": 0.817, "cells": 4}, "tauc_gap_ev": {"mean": 4.858, "standard_error": 0.073, "cells": 4}, "mean_coordination": {"mean": 4.098, "standard_error": 0.04, "cells": 6}, "mean_bond_length_angstrom": {"mean": 1.759, "standard_error": 0.004, "cells": 6}, "formation_energy_ev_per_atom": {"mean": -2.044, "standard_error": 0.006, "cells": 6}, "reuss_lower_bound_on_youngs_modulus_gpa": 143.333, "neighbours": {"Al": {"N": {"number": 2.206, "median_distance_angstrom": 1.876}, "O": {"number": 1.99, "median_distance_angstrom": 1.82}}, "N": {"Al": {"number": 1.308, "median_distance_angstrom": 1.876}, "Si": {"number": 1.936, "median_distance_angstrom": 1.723}}, "O": {"Al": {"number": 1.134, "median_distance_angstrom": 1.82}, "Si": {"number": 1.335, "median_distance_angstrom": 1.647}}, "Si": {"N": {"number": 2.345, "median_distance_angstrom": 1.723}, "O": {"number": 1.683, "median_distance_angstrom": 1.647}}}, "spectrum": {"note": "Near and below the gap it includes the defect states that so fast a quench leaves.", "photon_energy_ev": [3.9, 4.4, 4.9, 5.4, 5.9, 6.4, 6.9, 7.4, 7.9], "epsilon_2": [0.002, 0.012, 0.055, 0.138, 0.302, 0.568, 0.897, 1.343, 1.793]}, "notes_on_the_results": {"remarks": ["Cell 4 gave no elastic constants. They came out unstable, which this method's noise can cause.", "HSE06's highest filled and lowest empty levels at Γ, which may be a defect's, lie 4.09, 3.99, 4.20, 4.23 eV apart in the cells. It puts the six levels on each side of the gap 0.93 eV further apart, on average, than r²SCAN does.", "Tauc's line is fitted to the cells' mean r²SCAN spectrum of independent electrons, raised by that much, where α is 30,000 to 200,000 cm⁻¹. α first reaches 10,000 cm⁻¹ at 5.00 eV and 100,000 cm⁻¹ at 6.60 eV.", "The cells' own indices are 1.797, 1.787, 1.862, 1.796, and those cells' mean density is 2.869 g/cm³."]}, "run_times": ["melt and quench on the learned potential PET-MAD-S 1.6 (with VASP's single points, to correct its pressure), 6 runs (95 to 100 atoms): 4,828 to 6,425 s each on 4 vCPUs (AMD EPYC).", "r²SCAN+rVV10 relaxation in VASP, 6 runs (95 to 100 atoms): 164 to 657 s each on 16 vCPUs (AMD EPYC, Intel Xeon).", "r²SCAN response to a field in VASP, 4 runs (95 to 100 atoms): 404 to 1,115 s each on 16 vCPUs (AMD EPYC, Intel Xeon).", "r²SCAN+rVV10 force constants in VASP, 4 runs (95 to 100 atoms): 310 to 602 s each on 16 vCPUs (AMD EPYC, Intel Xeon).", "r²SCAN+rVV10 elastic constants in VASP, 5 runs (100 atoms): 462 to 1,228 s each on 16 vCPUs (AMD EPYC, Intel Xeon).", "HSE06 levels in VASP, 4 runs (95 to 100 atoms): 92 to 183 s each on 16 vCPUs (AMD EPYC, Intel Xeon).", "r²SCAN optical spectrum in VASP, 4 runs (95 to 100 atoms): 316 to 726 s each on 16 vCPUs (AMD EPYC, Intel Xeon).", "r²SCAN+rVV10 elastic constants in VASP, with no result: 852 s on 16 vCPUs (AMD EPYC)."]}